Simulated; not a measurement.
{"material": "amorphous SiO₂/largely crystalline HfO₂ with an oxide layer of 75% Li and 25% Ba", "family": "dipole layers between amorphous silica and largely crystalline hafnia", "design": {"dopant": "Li", "codopant": "Ba", "share": 25}, "added_cations_1e14_per_cm2": {"Ba": 1.81, "Li": 5.44}, "method": "Learned potentials made this structure. NEP89 quenched the two films, and PET-MAD relaxed them, and then, with every mass set to 25 u, melted the middle of the stack at 5000 K, held it at 3200 K for 4.5 ps, cooled it to 1400 K in 9 ps and then to 100 K, and relaxed it. r²SCAN at 500 eV (PAW, Γ point, dipole correction) then relaxed it for up to 12 steps, towards 0.12 eV/Å. Atoms tagged 0 stayed where the potentials put them, and those tagged 2 moved as one body. The undoped stacks' and crystalline oxides' values were calculated beforehand in the DFT code, with the same PAW files. A threshold shift is the vacuum step of a blank, which is the same stack with a layer of HfO₂, less this stack's.", "check_against_measurements": "This method missed its check: for six elements, differences between mean shifts were 0.32 V off, where 0.25 was allowed and predicting no change gives 0.44. That supports a large change's direction, and not its size. The other quantities are unchecked. No measured shift was compared for Ba. No measured shift was compared for Li.", "limits": "There is no silicon channel, gate metal or fixed charge, and the layer was put at the interface by hand. The potentials have no explicit long-range electrostatics. PET-MAD's energies favour large dipoles more than r²SCAN's do, so it probably exaggerates differences between layers. The slab's free faces can set its gap. The melt's height is fixed by an assumed volume for each oxide, which the added thickness mostly repeats.", "note": "This is one small glass. Its step scatters from glass to glass by 0.6 to 1.2 V, depending on the layer, so only the mean of many is a prediction. A state's shares are as the DFT code divides it among the atoms, and another division would give other shares.", "zero_of_the_shifts": "The blank only adds HfO₂ to HfO₂, which should shift nothing, yet its vacuum step lies 0.26 ± 0.05 V from that of the stack with no layer, for an unknown cause. So the zero of these shifts is unsure by about that much, and those from the blank were mostly more negative than the measured ones.", "threshold_shift_of_all_cells_V": {"mean": -1.077, "standard_error": 0.077, "cells": 126, "mean_from_the_stack_with_no_layer": -0.805}, "r2SCAN": {"vacuum_step_hafnia_less_silica_eV": -0.619, "slab_gap_eV": 4.353, "highest_filled_state_shares": {"O": 0.95, "Si": 0.0, "Hf": 0.04, "Li": 0.0, "Ba": 0.0}, "lowest_empty_state_shares": {"O": 0.4, "Si": 0.0, "Hf": 0.6, "Li": 0.0, "Ba": 0.0}, "threshold_shift_V": -0.357, "largest_force_left_eV_per_angstrom": 0.079, "dopants": {"Ba": {"effective_coordination_number": 5.59, "oxygen_bond_angstrom": 2.788, "share_of_its_oxygens_on_Si": 0.36, "share_of_its_oxygens_on_Hf": 0.64}, "Li": {"effective_coordination_number": 3.09, "oxygen_bond_angstrom": 2.006, "share_of_its_oxygens_on_Si": 0.4, "share_of_its_oxygens_on_Hf": 0.7}}, "Si_O_Si_bridges": 47, "oxygens_on_one_Si": 4, "O_O_bonds": 0}, "structure_from_the_learned_potentials": {"cell_angstrom": [10.5, 10.5, 28.0], "elements": "O O O O O O Si O Si Si Si O O O O O Si Si Si O O O O O O Si Si Si O O O Si O O O O Si O O O O Si O O O O Si Si O O Si Si O O Si O O O O O Si Si Si Si O O O Si O O O Si O O Hf O O Hf O Hf O O O Hf O Hf O O O O Hf O Hf Hf Hf Hf O O O O O O Hf O O O Hf O Hf O O O O Hf O O Hf Hf O O O Hf O O Hf O Hf O O O Hf Hf O O O Hf Hf O O O O Hf O O Li Li Ba O Li O Li Ba O O Li Li O", "tags": "1011100110110100010100100110001000010111100100001000111100111110010101012111221222212211122121112112112221111211222212122112211221112212211122211111111111111", "positions_angstrom": [[7.858, 2.669, 9.81], [5.072, 6.774, 6.473], [5.483, 6.122, 9.991], [8.659, 4.438, 11.784], [1.082, 8.738, 12.217], [7.881, 7.636, 6.135], [1.552, 8.604, 6.478], [6.23, 8.412, 10.887], [4.114, 5.295, 9.764], [4.148, 9.952, 6.31], [7.834, 0.312, 11.633], [2.797, 5.735, 10.626], [2.979, 3.093, 6.38], [6.231, 0.922, 11.264], [3.766, 5.393, 8.202], [9.77, 1.144, 8.567], [4.413, 2.364, 6.611], [5.968, 8.809, 12.466], [8.202, 1.289, 8.971], [4.42, 3.771, 10.242], [1.189, 4.68, 7.962], [5.832, 3.13, 6.303], [1.06, 1.034, 12.117], [2.469, 7.542, 7.342], [9.342, 5.638, 5.414], [0.5, 7.414, 12.983], [4.692, 0.672, 11.606], [9.357, 4.074, 5.861], [6.7, 7.83, 8.327], [0.802, 9.751, 7.341], [0.284, 6.725, 10.091], [0.252, 5.694, 8.823], [4.373, 0.968, 5.763], [9.897, 6.681, 7.822], [2.63, 5.498, 5.879], [8.124, 6.656, 10.255], [3.447, 0.871, 8.764], [8.384, 1.816, 12.154], [0.578, 9.894, 9.967], [6.35, 3.599, 12.022], [9.786, 6.535, 12.327], [7.42, 2.819, 6.583], [1.883, 1.278, 8.581], [3.982, 4.741, 12.606], [0.444, 3.66, 5.773], [4.423, 2.023, 8.2], [1.805, 4.212, 6.505], [0.62, 0.262, 8.581], [7.235, 9.797, 12.832], [3.784, 10.035, 7.903], [9.432, 7.019, 6.282], [6.34, 7.835, 6.749], [4.618, 9.792, 12.477], [9.928, 4.61, 9.758], [6.645, 7.242, 9.866], [1.496, 3.796, 12.122], [8.34, 2.939, 5.175], [7.462, 1.465, 7.516], [1.819, 6.375, 13.018], [3.736, 0.532, 10.303], [4.763, 3.531, 11.815], [9.368, 5.733, 10.928], [2.416, 5.111, 12.119], [3.541, 6.37, 6.928], [8.438, 3.956, 7.259], [8.018, 0.021, 9.953], [2.795, 9.296, 5.605], [7.779, 3.125, 11.387], [5.598, 9.187, 6.185], [9.374, 10.003, 11.958], [0.24, 7.899, 5.738], [0.455, 10.127, 11.628], [7.8, 2.954, 20.807], [3.487, 4.648, 19.169], [2.754, 6.662, 18.703], [8.759, 6.971, 16.833], [7.8, 9.956, 20.808], [3.962, 1.201, 21.304], [0.901, 3.248, 17.765], [1.296, 6.45, 22.399], [7.844, 1.203, 22.764], [10.328, 6.452, 21.005], [10.328, 2.952, 21.007], [7.892, 2.889, 18.634], [2.591, 4.7, 22.775], [1.297, 2.95, 22.4], [0.246, 3.098, 15.184], [4.181, 2.089, 12.309], [9.212, 1.268, 19.146], [7.844, 4.702, 22.762], [6.551, 2.949, 22.394], [6.03, 6.137, 17.968], [9.214, 4.701, 21.292], [2.603, 2.59, 18.675], [4.953, 4.653, 17.292], [8.314, 9.967, 18.555], [0.15, 1.2, 22.82], [0.511, 5.926, 15.868], [9.59, 10.042, 16.999], [5.404, 1.199, 22.825], [6.727, 8.635, 18.408], [5.563, 4.565, 15.466], [1.297, 9.949, 22.4], [0.15, 4.702, 22.821], [2.55, 6.454, 20.818], [6.059, 3.286, 18.177], [1.605, 4.361, 16.153], [8.622, 4.753, 19.042], [5.152, 9.861, 18.605], [10.326, 9.95, 21.008], [3.161, 1.256, 14.611], [3.99, 1.156, 19.201], [5.075, 9.95, 21.012], [6.551, 6.449, 22.393], [2.591, 1.204, 22.776], [5.404, 8.199, 22.825], [0.124, 7.804, 16.401], [9.214, 1.201, 21.292], [1.664, 0.797, 17.757], [2.549, 2.955, 20.817], [7.801, 6.454, 20.807], [7.818, 6.686, 18.561], [3.109, 5.781, 16.91], [2.592, 8.203, 22.774], [3.963, 8.2, 21.302], [1.138, 7.597, 18.216], [1.586, 2.191, 13.82], [5.404, 4.7, 22.825], [7.843, 8.202, 22.761], [2.591, 3.869, 14.553], [2.558, 10.498, 16.043], [10.352, 1.572, 16.747], [0.15, 8.199, 22.822], [5.075, 2.95, 21.012], [4.395, 10.215, 16.862], [6.551, 9.949, 22.394], [9.214, 8.2, 21.291], [10.266, 7.966, 14.324], [8.634, 2.62, 16.809], [9.112, 8.226, 19.248], [5.075, 6.449, 21.01], [3.962, 4.7, 21.304], [2.549, 9.956, 20.818], [3.897, 8.228, 19.154], [1.413, 9.742, 19.187], [4.198, 3.006, 14.969], [8.323, 4.914, 15.017], [5.943, 7.603, 13.46], [5.198, 1.773, 17.588], [0.753, 0.719, 15.149], [8.852, 9.116, 13.629], [3.977, 6.864, 14.649], [1.997, 8.648, 15.817], [3.55, 2.998, 17.002], [0.46, 3.009, 10.817], [9.797, 8.285, 9.753], [6.68, 0.73, 18.413]]}, "structure_after_r2SCAN": {"cell_angstrom": [10.5, 10.5, 28.0], "elements": "O O O O O O Si O Si Si Si O O O O O Si Si Si O O O O O O Si Si Si O O O Si O O O O Si O O O O Si O O O O Si Si O O Si Si O O Si O O O O O Si Si Si Si O O O Si O O O Si O O Hf O O Hf O Hf O O O Hf O Hf O O O O Hf O Hf Hf Hf Hf O O O O O O Hf O O O Hf O Hf O O O O Hf O O Hf Hf O O O Hf O O Hf O Hf O O O Hf Hf O O O Hf Hf O O O O Hf O O Li Li Ba O Li O Li Ba O O Li Li O", "tags": "1011100110110100010100100110001000010111100100001000111100111110010101012111221222212211122121112112112221111211222212122112211221112212211122211111111111111", "positions_angstrom": [[7.844, 2.66, 9.8], [5.072, 6.774, 6.473], [5.465, 6.139, 9.997], [8.663, 4.373, 11.752], [1.05, 8.64, 12.174], [7.881, 7.636, 6.135], [1.552, 8.604, 6.478], [6.273, 8.425, 10.872], [4.116, 5.286, 9.764], [4.148, 9.952, 6.31], [7.825, 0.259, 11.616], [2.782, 5.698, 10.599], [2.979, 3.093, 6.38], [6.233, 0.893, 11.244], [3.766, 5.393, 8.202], [9.77, 1.144, 8.567], [4.413, 2.364, 6.611], [5.964, 8.784, 12.456], [8.202, 1.289, 8.971], [4.451, 3.763, 10.228], [1.189, 4.68, 7.962], [5.832, 3.13, 6.303], [1.064, 0.913, 12.014], [2.469, 7.542, 7.342], [9.342, 5.638, 5.414], [0.49, 7.32, 12.963], [4.696, 0.644, 11.596], [9.357, 4.074, 5.861], [6.7, 7.83, 8.327], [0.802, 9.751, 7.341], [0.284, 6.711, 10.083], [0.252, 5.694, 8.823], [4.373, 0.968, 5.763], [9.897, 6.681, 7.822], [2.63, 5.498, 5.879], [8.11, 6.614, 10.233], [3.447, 0.871, 8.764], [8.377, 1.765, 12.141], [0.552, 9.824, 9.914], [6.347, 3.567, 12.022], [9.778, 6.452, 12.303], [7.42, 2.819, 6.583], [1.883, 1.278, 8.581], [3.95, 4.702, 12.58], [0.444, 3.66, 5.773], [4.423, 2.023, 8.2], [1.805, 4.212, 6.505], [0.62, 0.262, 8.581], [7.221, 9.781, 12.842], [3.784, 10.035, 7.903], [9.432, 7.019, 6.282], [6.34, 7.835, 6.749], [4.617, 9.758, 12.441], [9.909, 4.597, 9.721], [6.642, 7.234, 9.864], [1.464, 3.737, 12.013], [8.34, 2.939, 5.175], [7.462, 1.465, 7.516], [1.804, 6.287, 13.001], [3.737, 0.522, 10.295], [4.758, 3.508, 11.808], [9.342, 5.69, 10.912], [2.381, 5.04, 12.074], [3.541, 6.37, 6.928], [8.438, 3.956, 7.259], [8.012, 0.006, 9.926], [2.795, 9.296, 5.605], [7.762, 3.075, 11.384], [5.598, 9.187, 6.185], [9.35, 9.926, 11.917], [0.24, 7.899, 5.738], [0.429, 10.017, 11.57], [7.812, 2.54, 20.646], [3.502, 4.237, 19.011], [2.766, 6.284, 18.567], [8.758, 6.591, 16.701], [7.811, 9.541, 20.647], [3.973, 0.786, 21.143], [0.92, 2.894, 17.642], [1.308, 6.036, 22.238], [7.855, 0.788, 22.604], [10.34, 6.038, 20.845], [10.339, 2.537, 20.847], [7.853, 2.459, 18.487], [2.602, 4.286, 22.615], [1.308, 2.536, 22.239], [0.207, 2.822, 15.091], [4.192, 2.061, 12.302], [9.24, 0.858, 18.967], [7.855, 4.288, 22.602], [6.562, 2.535, 22.233], [6.032, 5.747, 17.778], [9.225, 4.287, 21.131], [2.636, 2.212, 18.518], [4.952, 4.259, 17.11], [8.319, 9.55, 18.406], [0.162, 0.786, 22.659], [0.508, 5.65, 15.732], [9.619, 9.596, 16.852], [5.416, 0.785, 22.664], [6.725, 8.242, 18.252], [5.538, 4.177, 15.287], [1.308, 9.535, 22.239], [0.161, 4.287, 22.661], [2.562, 6.039, 20.657], [6.049, 2.875, 17.972], [1.579, 4.075, 16.042], [8.599, 4.334, 18.868], [5.159, 9.487, 18.45], [10.338, 9.536, 20.848], [3.131, 0.95, 14.442], [3.999, 0.755, 19.046], [5.086, 9.536, 20.852], [6.562, 6.035, 22.232], [2.603, 0.789, 22.616], [5.415, 7.785, 22.664], [0.09, 7.529, 16.332], [9.225, 0.786, 21.131], [1.67, 0.416, 17.624], [2.56, 2.54, 20.656], [7.813, 6.04, 20.646], [7.808, 6.275, 18.409], [3.117, 5.42, 16.778], [2.603, 7.788, 22.613], [3.974, 7.786, 21.142], [1.186, 7.283, 18.102], [1.568, 1.95, 13.737], [5.415, 4.286, 22.664], [7.854, 7.787, 22.601], [2.568, 3.599, 14.444], [2.56, 10.184, 15.892], [10.363, 1.238, 16.666], [0.161, 7.785, 22.661], [5.086, 2.536, 20.852], [4.409, 9.872, 16.703], [6.562, 9.535, 22.233], [9.226, 7.786, 21.131], [10.249, 7.859, 14.297], [8.614, 2.213, 16.666], [9.118, 7.814, 19.086], [5.087, 6.035, 20.85], [3.973, 4.286, 21.143], [2.56, 9.542, 20.657], [3.928, 7.83, 18.986], [1.472, 9.311, 18.986], [4.186, 2.681, 14.793], [8.407, 4.509, 14.956], [5.913, 7.554, 13.411], [5.216, 1.354, 17.319], [0.739, 0.438, 15.035], [8.874, 9.114, 13.691], [4.035, 6.648, 14.626], [2.017, 8.337, 15.695], [3.556, 2.606, 16.833], [0.366, 3.114, 10.69], [9.752, 8.228, 9.699], [6.698, 0.346, 18.271]]}, "run_times": ["melt and quench of 2 cells with the learned potential PET-MAD, 64 runs (157 atoms): 1,957 to 4,808 s each on 4 vCPUs (AMD EPYC, Intel Xeon).", "r²SCAN relaxation, 126 runs (157 atoms): 85 to 944 s each on 16 vCPUs (AMD EPYC, Intel Xeon).", "HSE06 single point, 4 runs (157 atoms): 383 to 562 s each on 16 vCPUs (AMD EPYC)."]}